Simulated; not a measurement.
{"formula": "La3Mg3Ni2", "space_group": "C2/m", "property": "optical response and colour of a metal", "method": {"name": "r²SCAN", "program": "dft", "known_error": "In our tests on 21 metals, its reflectance near 633 nm missed the measured one by 4 percentage points in the median, but by 19 to 28 in copper, TiN and AuAl₂, and in an earlier test by 38 in VN."}, "notes": ["The spectrum is that of independent particles, without local fields or spin–orbit coupling. The free electrons' damping isn't calculated, but taken as 0.1 eV. The transitions between bands are smeared by 0.1 eV, and their lifetimes, which would smooth peaks and dips, are left out.", "A reflectance is a flat surface's at normal incidence, and the colour is that of its mirror reflection in daylight. They and ε are means over polarisations. The film is free-standing and has that mean ε, and the sunlight is AM1.5G. The sphere is far smaller than the wavelength, and a value for a range is a mean over photon energy.", "r²SCAN misplaces the f levels of La, so the transitions from or to them are unreliable.", "The lowest plasmon is taken as the first energy at which ε₁ rises through zero with an ε₂ under 2, or under 5 if that zero is sharp. The strongest peak of energy loss can lie far higher. Over 8 eV ε₁ often grazes zero, so the plasmon can be many eV wide, and another zero could have counted. Its energy hasn't been tested against measurement."], "structure": {"cell": {"a": 17.125, "b": 4.629, "c": 5.166, "beta": 99.55}, "sites": [["La", "2a", 0, 0, 0], ["La", "4i", 0.1703, 0, 0.5868], ["Mg", "2d", 0, 0.5, 0.5], ["Mg", "4i", 0.3571, 0, 0.9429], ["Ni", "4i", 0.2182, 0, 0.1075]], "relaxed_in": "r²SCAN", "starting_structure": "a calculated one from the Alexandria database"}, "values": {"unscreened_plasma_energy_of_free_electrons_eV": 2.7, "least_unscreened_plasma_energy_over_polarisations_eV": 2.39, "polarisation_of_plasmon_and_onset": "in the direction in which the crystal conducts best", "lowest_plasmon_eV": 10.87, "interband_onset_eV": null, "reflectance_percent": {"450 nm": 51, "550 nm": 57, "633 nm": 56, "650 nm": 56}, "permittivity_at_633_nm": {"ε1": -3.4, "ε2": 18}, "interband_ε2": {"0.5 eV": 66, "0.75 eV": 47, "1 eV": 41, "1.25 eV": 26, "1.5 eV": 21, "2 eV": 18, "3 eV": 10, "5 eV": 5.1}, "plasmonic_quality_−ε1/ε2_at_633_nm": 0.18, "colour_CIELAB": {"L*": 80, "a*": -1, "b*": 5, "C*": 5}, "sunlight_absorbed_by_an_opaque_piece_percent": 41, "daylight_through_a_10_nm_film_percent": 28, "width_of_hyperbolic_range_eV": 0.0, "absorption_of_a_small_sphere_in_water_um2_per_um3": {"400 to 700 nm": 21, "700 to 1350 nm": 5.9}, "mean_interband_ε2_from_800_to_2500_nm": 38}, "ground_state": {"method": "r²SCAN", "program": "dft", "energy_above_hull_meV_per_atom": 22, "magnetic_order": "none"}, "notes_on_the_results": {"notes": ["The free electrons' plasma energy is 2.70 eV (2.9 along b, 2.7 at 23° from c and 2.4 at 33° from a). The plasmon is given for light polarised in the direction in which the crystal conducts best. With the transitions between bands, the lowest plasmon lies at 10.87 eV, where that polarisation's ε₁ rises through zero and ε₂, with the free electrons' part, is 0.57.", "For light polarised in the direction in which the crystal conducts best, the ε₂ of the transitions between bands is already over 1 at 0.3 eV, the lowest energy that is looked at, so no onset is given. A clear window, in which it stays under 1 just above the plasmon, is looked for only where the plasmon lies under 5 eV.", "At 633 nm, by axis, ε is −6.1 + 16i along b, −4.4 + 21i at 37° from c and 0.40 + 19i at 47° from a. Depending on the polarisation, the reflectance runs from 52 to 59%, a contrast of 6 points by the unrounded values.", "The absorption of a small sphere of it in water has no strong, clear peak between 0.5 and 5 eV, but rises to 98 μm² per μm³ by 5 eV. The sphere's plasmon needs ε₁ near −3.5 and a small ε₂.", "From 1.48 eV to 2.01 eV, ε₁ is negative for one polarisation and positive for another. But to count as hyperbolic it has to be larger in size than ε₂ in both, and no such range is 0.05 eV wide. Within that stretch it comes nearest at 1.84 eV, where ε is −4.8 + 16i along b and 0.76 + 19i at 46° from c."]}, "run_times": {"this_property": ["r²SCAN single point with independent-particle optics (8 atoms, 336 k-points, 103 empty bands): 43 min on 4 vCPUs (AMD EPYC)."]}}